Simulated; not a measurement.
{"material": "amorphous Ga₅₁Si₃₀W₁₉ oxide", "nominal_atomic_percent": {"Ga": 17.38, "O": 65.93, "Si": 10.22, "W": 6.47}, "how_its_cells_were_made": "The learned potential PET-MAD-S 1.6 cooled 6 melts of about 101 atoms (starting temperature 3500 to 4100 K) at 77 to 91 K/ps, with its pressure corrected to DFT's, to 45% of their starting temperature, and then to 300 K in a few ps. VASP, in r²SCAN+rVV10 without spin, then relaxed each glass's atoms and volume at 0 K. Springs kept the hot anions from pairing. So fast a quench leaves more disorder than a real glass has, and the composition may really crystallise or unmix.", "cell": "Number 1 of 6. One cell's values scatter about the glass's.", "atoms_in_the_cell": {"Ga": 18, "O": 68, "Si": 10, "W": 7}, "structure": {"method": "A learned potential's quench, last relaxed in r²SCAN+rVV10 by our DFT code.", "cubic_cell_side_angstrom": 11.552, "positions_angstrom": {"Ga": [[5.23, 2.25, 3.75], [1.2, 4.59, 5.26], [9.09, 5.47, 1.65], [6.56, 4.72, 11.44], [0.0, 6.85, 7.38], [4.09, 9.28, 10.83], [3.43, 5.99, 0.13], [2.83, 6.67, 3.21], [2.61, 5.64, 7.55], [9.15, 4.32, 6.85], [7.62, 7.77, 9.76], [0.44, 7.03, 1.21], [10.02, 11.2, 11.17], [5.55, 8.2, 3.96], [10.75, 1.85, 5.5], [5.16, 6.66, 9.22], [5.68, 5.59, 2.5], [1.07, 0.81, 1.22]], "O": [[9.61, 2.68, 6.51], [10.95, 10.23, 9.94], [7.79, 4.94, 5.86], [2.42, 11.06, 2.06], [4.12, 7.45, 10.62], [9.82, 1.33, 3.84], [6.9, 8.29, 11.45], [9.23, 6.93, 9.61], [6.96, 8.95, 2.79], [1.41, 10.05, 6.8], [9.27, 3.67, 2.36], [0.12, 6.58, 11.07], [10.87, 0.54, 0.91], [5.33, 2.9, 5.62], [1.76, 8.78, 9.26], [5.04, 4.13, 3.42], [4.14, 5.53, 8.39], [2.71, 4.05, 6.48], [4.56, 7.09, 2.78], [9.07, 7.39, 1.37], [7.25, 5.31, 1.54], [4.8, 5.7, 5.8], [8.98, 6.19, 3.86], [9.19, 4.91, 11.4], [9.33, 0.09, 7.87], [1.46, 11.54, 8.94], [11.25, 0.27, 6.1], [8.51, 0.59, 10.38], [10.92, 5.83, 2.29], [2.3, 4.91, 10.77], [2.61, 5.06, 4.08], [2.1, 8.12, 3.93], [1.37, 6.23, 6.27], [11.0, 4.91, 4.85], [11.16, 7.53, 4.39], [4.39, 9.75, 3.72], [1.26, 6.19, 8.74], [3.89, 0.84, 9.55], [4.9, 5.1, 0.72], [6.41, 7.77, 8.25], [7.35, 9.91, 7.07], [7.15, 2.27, 3.66], [8.88, 10.13, 0.81], [6.45, 0.57, 8.62], [1.91, 1.33, 11.26], [5.05, 0.79, 2.62], [2.23, 6.55, 1.45], [3.35, 2.43, 4.17], [2.04, 0.32, 4.86], [1.2, 1.82, 2.69], [4.81, 9.81, 0.99], [5.28, 10.08, 9.69], [2.75, 10.46, 10.98], [6.55, 6.52, 4.01], [0.23, 8.6, 2.06], [11.06, 8.53, 7.75], [6.66, 6.0, 10.1], [7.94, 7.56, 6.01], [6.0, 0.64, 11.16], [8.29, 9.54, 9.55], [0.32, 10.03, 4.31], [5.52, 8.52, 5.75], [7.12, 3.01, 11.11], [8.54, 4.12, 8.77], [11.33, 4.4, 9.82], [0.85, 2.7, 5.06], [10.26, 5.58, 7.65], [8.05, 1.21, 1.26]], "Si": [[1.88, 1.77, 4.13], [7.4, 1.45, 11.28], [0.89, 10.92, 5.54], [5.32, 0.15, 9.75], [0.95, 5.51, 10.19], [6.76, 8.42, 6.74], [10.6, 6.12, 3.89], [7.79, 6.28, 5.0], [0.6, 8.62, 3.64], [2.47, 0.29, 10.18]], "W": [[0.62, 9.83, 8.57], [9.63, 5.17, 9.67], [4.14, 10.78, 2.32], [8.65, 2.08, 2.76], [7.92, 8.74, 1.28], [7.92, 10.95, 8.49], [4.17, 4.21, 5.24]]}}, "density": {"method": "The volume that VASP's r²SCAN+rVV10 gave after the learned potential's quench.", "known_error": "It was 4% from the measured density (root mean square) in 45 oxide glasses and dense films.", "g_per_cm3": 4.21}, "thermal_conductivity": {"method": "Calculated by the harmonic theory of Allen and Feldman, in r²SCAN+rVV10 without spin, by our plane-wave PAW DFT code. That relaxed the cell's atoms again at its volume, to 0.003 eV/Å, and found its force constants by perturbation theory, at 500 eV and Γ. They were interpolated to 4×4×4 wavevectors, with the long-ranged forces of the Born charges. A mode's diffusivity sums its couplings to the others by the heat flux, and we gave that sum's delta function a Gaussian's standard deviation of 1.2 meV, which is four spacings of the lower half of the modes. The modes have Bose–Einstein statistics, and the structure is frozen at every temperature. Anharmonicity, the long free paths of sound waves, any electrons' heat and a film's interfaces are left out.", "known_error": "It usually reads low, and it failed its check on films. For about 55 bulk oxide glasses at room temperature, it gave a median 0.8 of the measured value, and 0.65 to 1.1 for eight in ten. About a quarter of those were measured as diffusivities, which we multiplied by our own heat capacities. For 19 oxide and nitride films the median was 0.8 too, but that range was 0.5 to 1.6, and it predicted the changes between one laboratory's films no better than assuming none. In–Zn and In–Ga–Zn oxides read 0.45 to 0.75, and no oxide of Hf or Zr could be checked. Other temperatures are nearly unchecked, and the cold values can be much lower still, as Si₃N₄'s was at 100 K.", "at_300_k_w_per_m_k": 0.506, "along_x_y_and_z_at_300_k_w_per_m_k": [0.537, 0.467, 0.514], "by_temperature_w_per_m_k": {"100 K": 0.299, "150 K": 0.385, "200 K": 0.439, "250 K": 0.477, "300 K": 0.506, "400 K": 0.545, "500 K": 0.569, "600 K": 0.584}}, "dielectric_response": {"method": "Perturbation theory in r²SCAN+rVV10 by our DFT code, on a shifted 2×2×2 mesh, with the ions' part from the harmonic modes at Γ. One soft mode can dominate that part in a cell.", "known_error": "These weren't themselves checked against measurements. In 356 oxide cells both constants were a median 2% above those of a method in VASP, whose static constant erred by about 25% against measured oxides. That one was 1.6 to 1.8 times too high for five of nine films with much La or Zr, and only 0.4 to 0.6 of the four highest measured constants, those of Nb₂O₅, SrTa₂O₆, LaLuO₃ and a bismuth borate.", "electronic_dielectric_constant": 2.82, "static_dielectric_constant": 6.7, "mean_born_charges_e": {"Ga": 2.96, "O": -1.71, "Si": 3.24, "W": 4.41}}, "run_times": ["r²SCAN+rVV10 relaxation, perturbation theory with a field and Allen–Feldman sums in our DFT code (103 atoms): 824 s on 16 vCPUs (AMD EPYC)."]}